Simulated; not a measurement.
{"formula": "AgBiF5", "space_group": "C2/c", "property": "Bader charges", "method": {"name": "r²SCAN, with Bader's analysis of the density", "program": "our DFT code", "known_error": "In our tests on over 100 crystals, our DFT code's and VASP's mean charges of an element differed by 0.01 e in the median, and by about 0.3 e at most, in perchlorates, where our DFT code's match a calculation with all the electrons."}, "notes": ["Sites are numbered by element in the order of the structure's list, and are given only where an element's atoms differ by 0.05 e or more.", "A Bader charge is not an oxidation state: in a salt it's usually smaller, and in an alloy it also counts how the atoms share the space.", "Our own script averages the atoms' charges, and gives any maximum of the density on a bond between two like atoms of a non-metal or metalloid to those atoms.", "The values leave out spin–orbit coupling.", "The remaining notes are on the crystal's structure and ground state.", "r²SCAN can choose the wrong magnetic order, or give one to a crystal that really has none."], "caution": "The crystal's structure or ground state is in some doubt; see the notes after the results.", "values": {"mean_charges_e": {"Ag": 1.27, "Bi": 2.31, "F": -0.72}, "charges_of_unlike_sites_e": {"F1": -0.67, "F2": -0.76, "F3": -0.7}, "mean_basin_volumes_Å3": {"Ag": 16.8, "Bi": 16.9, "F": 16.6}}, "structure": {"cell": {"a": 9.279, "b": 7.639, "c": 7.565, "beta": 112.9}, "sites": [["Ag", "4a", 0, 0, 0], ["Bi", "4e", 0, 0.4504, 0.25], ["F", "4e", 0, 0.1242, 0.25], ["F", "8f", 0.0058, 0.3352, 0.9488], ["F", "8f", 0.2413, 0.0309, 0.6298]], "relaxed_in": "r²SCAN", "starting_structure": "a calculated one from the Alexandria database"}, "ground_state": {"method": "r²SCAN", "program": "our DFT code", "energy_above_hull_meV_per_atom": 58, "magnetic_order": "antiferromagnetic"}, "notes_on_the_results": {"notes": ["The basins leave out 6% of the cell, where the density is under 0.001 electrons per bohr³.", "The remaining notes are on the crystal's structure and ground state.", "The ground state's band edges weren't searched for again with spin–orbit coupling, so its gap with that may be too wide.", "Without a U, the gap in r²SCAN of a compound with moments on an open d shell can be several times too narrow."]}, "run_times": {"this_property": ["Our DFT code, r²SCAN single point with Bader charges (28 atoms, 72 k-points, spin-polarised): 52 s on 16 vCPUs (AMD EPYC)."]}}